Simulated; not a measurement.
{"formula": "CsAt", "space_group": "Pm-3m", "property": "refractive index and optical absorption", "method": {"name": "r²SCAN+rVV10 by independent particles, moved to HSE06's gap, without excitons, local fields, phonons or spin–orbit coupling", "program": "dft", "known_error": "In our tests on 54 crystals with direct gaps over 1.2 eV, it missed the refractive index measured below the gap by 3% on average, while Abbe numbers were about a quarter too high, and absorption near the edge was often only half the measured."}, "notes": ["The onsets rest on HSE06's gap, which is too narrow in such halides, and leave out excitons, which lower a real edge and so take back part of that error. In our tests on five, that gap lay from 1.5 eV under the measured edge of absorption to 0.3 above it.", "The remaining notes are on the crystal's structure and ground state.", "Nearly all the compounds of At from which the hull is built are copies of like elements' compounds, so a missing competing phase is likelier than usual.", "Spin–orbit coupling, left out unless a result names it, is strong in At. In our r²SCAN tests it raised four astatides' formation energies by 0.2 eV per At atom, lowered KAtF₄'s by as much, and narrowed the astatides' gaps by up to 0.9 eV.", "The gap in r²SCAN+rVV10 is typically 20 to 30% too narrow, by our tests.", "With spin–orbit coupling a gap in r²SCAN+rVV10 is usually too narrow, so it needn't be nearer the real one than the gap without."], "caution": "Some of these results are doubtful; see the notes after them.", "structure": {"cell": {"a": 4.64}, "sites": [["Cs", "1a", 0, 0, 0], ["At", "1b", 0.5, 0.5, 0.5]], "relaxed_in": "r²SCAN+rVV10", "starting_structure": "a guess, made by putting other elements into another crystal's structure, with its cell estimated from like compounds, by learned potentials and a fit to DFT's volumes"}, "values": {"refractive_index_at_long_wavelengths": 1.93, "electronic_permittivity": 3.72, "refractive_index_at_589_nm": 2.0, "abbe_number": 20, "onset_of_direct_absorption_at_1_per_μm_eV": 4.01, "onset_above_band_gap_eV": 0.16, "onset_of_direct_absorption_at_10_per_μm_eV": 4.64, "direct_absorption_at_589_nm_per_μm": 0, "efficiency_of_an_ideal_solar_cell_0.5_μm_thick_by_direct_absorption_percent": 0.0}, "ground_state": {"method": "r²SCAN+rVV10", "program": "dft", "energy_above_hull_meV_per_atom": 0, "magnetic_order": "none"}, "notes_on_the_results": {"notes": ["Every transition is moved up by 0.30 eV, which makes the least direct gap 3.99 eV, as in HSE06. The band gap in HSE06 is 3.86 eV, and without phonons nothing is absorbed between the two.", "The transition across r²SCAN+rVV10's least direct gap, at Γ, is allowed: its Kane energy 2|p|²/m is 10.22 eV, as a mean over polarisations. That is summed over the 3 transitions within about 0.03 eV of the lowest.", "Up to 11 eV, the mean ε₂, smoothed by 0.1 eV, has peaks of 7.5 at 6.0 eV and 6.6 at 8.0 eV.", "Spin–orbit coupling, which is left out, narrows the least direct gap by 0.92 eV, and may move the onsets by as much. A solar cell's efficiency could be far from this one."]}, "run_times": {"this_property": ["HSE06 single point with band energies (2 atoms, 54 k-points, bands at 2 k-points): 7 s on 16 vCPUs (Intel Xeon).", "r²SCAN+rVV10 single point with independent-particle optics, 2 runs (2 atoms, 256 k-points): 10 s (1 k-point for the optics, 8 empty bands) and 25 s (17 empty bands, k·p interpolation between the k-points) on 4 vCPUs (Intel Xeon).", "Together these used 4.2 vCPU-minutes."]}}